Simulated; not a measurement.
{"formula": "AlAsO4", "space_group": "P3_121", "property": "Pockels effect", "method": {"name": "r²SCAN perturbation theory for χ⁽²⁾, the Raman tensors, the Born charges and the vibrations at Γ, in a clamped cell at 0 K and at low optical frequency", "program": "The DFT code, with our own scripts for combining those by Veithen, Gonze and Ghosez's formula", "known_error": "In our tests on ten bulk crystals with gaps over 1.5 eV in r²SCAN, a main entry was typically 16% from the measured one and 0.6 to 1.3 times it, but three or four times off against films of AlN and GaN, and other entries were rougher."}, "notes": ["r is in Voigt's notation, with x along a and z along c. Symmetry gives the entries that aren't listed, and all change sign in the inverted crystal.", "Each largest value is over all polarisations of the light and directions of the field. The field's sense, which isn't given, is the one that makes r positive, and its parts' signs follow that.", "A field E changes the refractive index n by −n³rE/2.", "The remaining notes are on the crystal's structure and ground state.", "The gap in r²SCAN is typically 20 to 30% too narrow, by our tests."], "structure": {"cell": {"a": 5.039, "c": 11.272}, "sites": [["Al", "3a", 0.458, 0, "1/3"], ["As", "3b", 0.456, 0, "5/6"], ["O", "6c", 0.1094, 0.7024, 0.2807], ["O", "6c", 0.1185, 0.7143, 0.7864]], "relaxed_in": "r²SCAN", "starting_structure": "a measured one from the Crystallography Open Database"}, "values": {"largest_r_pm_per_V": 0.66, "largest_n3r_pm_per_V": 2.71, "largest_n3r_over_the_permittivity_along_the_field_pm_per_V": 0.55, "of_the_largest_r": {"light_polarised": "at θ = 74° from z and φ = 30° from x", "field": "along b", "electrons_part_pm_per_V": 0.47, "ions_part_pm_per_V": 0.2, "clamped_permittivity_along_the_field": 4.9, "vibrations_that_give_most": [{"frequency_cm-1": 305, "part_pm_per_V": 0.28, "kinetic_energy": "58% on O, 21% on As and 21% on Al"}, {"frequency_cm-1": 363, "part_pm_per_V": 0.24, "kinetic_energy": "81% on O and 13% on As"}, {"frequency_cm-1": 918, "part_pm_per_V": -0.23, "kinetic_energy": "85% on O and 10% on As"}]}, "r_pm_per_V": {"r11": -0.61, "r41": -0.19}, "electrons_parts_pm_per_V": {"r11": -0.5, "r41": 0.0}, "ions_parts_pm_per_V": {"r11": -0.11, "r41": -0.19}, "refractive_indices_for_light_polarised": {"across c": 1.596, "along c": 1.609}}, "measured": ["Measured: refractive index 1.591 (at 589 nm, in the basal plane).", "Measured: refractive index 1.608 (alarsite, at 589 nm, along c).", "Measured: refractive index 1.596 (alarsite, at 589 nm, in the basal plane)."], "ground_state": {"method": "r²SCAN", "program": "dft", "energy_above_hull_meV_per_atom": 0, "magnetic_order": "none"}, "notes_on_the_results": {"notes": ["The electrons' response keeps r²SCAN's own gap, which is about 5.0 eV on its k-mesh, though a mesh can miss the band edges. The cell is clamped, as above its acoustic resonances, so the part that a piezoelectric strain adds is left out.", "The product n³r is largest for about the same light and field as r.", "The ratio of n³r to the clamped permittivity along the field is largest for about the same light and field as r."]}, "run_times": {"this_property": ["r²SCAN DFPT Raman tensors and χ⁽²⁾ with their ground state (18 atoms, 18 k-points, 50-point k-mesh for the density and further k-points of its own for the field's response): 36 s on 16 vCPUs (AMD EPYC).", "r²SCAN DFPT Γ-point phonons, permittivity and Born charges with their ground state (18 atoms, 50 k-points, further k-points of its own for the field's response): 33 s on 16 vCPUs (AMD EPYC).", "Together these used 18 vCPU-minutes."]}}